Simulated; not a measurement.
{"formula": "Li5Ce5Si4N12", "space_group": "P-4b2", "property": "magnetic ground state among collinear orders", "method": {"name": "r²SCAN", "program": "dft", "known_error": "On compounds of Ce, Yb and the actinides in our tests, it told rightly whether a magnet has a net moment or is an antiferromagnet in 29 of 41, and gave moments to 30 of 43 that have no magnetic order. Its competing phases and elements may have used any of our builds. Put on one zero, their energies agreed within 0.13 meV per atom in nine of ten, but about one magnetic run in fifty ended in another state."}, "notes": ["The moments are spins alone, and a site's is that within a sphere whose radius is about 0.4 of its atom's shortest bond.", "A label such as Ce1 counts that element's sites, in the structure's order.", "r²SCAN leaves the 4f electron of trivalent Ce at the Fermi level, which can make an insulator a metal. A partly filled 4f shell has several states in r²SCAN, and a calculation can end in one that is up to 0.1 eV per atom above the lowest.", "Beside the open 4f shell of trivalent Ce, Eu or Yb, the gap in r²SCAN usually opens at the 4f levels, and was 4 to 8 times too narrow in our tests on five oxides.", "The moment on Ce is the spin alone, without the orbital moment, which opposes the spin and is usually larger."], "caution": "Some of these results are doubtful; see the notes after them.", "values": {"magnetic_order": "ferromagnetic", "kind_of_order_is_decided_in_this_method": false, "net_moment_μB_per_formula_unit": 5.0, "magnetisation_T": 0.18, "site_moments_μB": {"Ce1": 0.9, "Ce2": 0.93}, "list_of_orders": [{"order": "parallel spins", "energy_meV_per_magnetic_atom": 0}, {"order": "spins opposed in none of the Ce2–Ce2 pairs at 3.66 Å, none at 3.69 Å, all at 3.96 Å, all at 5.02 Å and all at 5.55 Å", "energy_meV_per_magnetic_atom": 0.7}, {"order": "spins opposed in 1/4 of the Ce2–Ce2 pairs at 3.66 Å, 1/4 at 3.69 Å, 1/4 at 3.96 Å, 1/4 at 5.02 Å and none at 5.55 Å", "energy_meV_per_magnetic_atom": 0.7}, {"order": "spins opposed in half of the Ce2–Ce2 pairs at 3.66 Å, half at 3.69 Å, half at 3.96 Å, none at 5.02 Å and none at 5.55 Å", "energy_meV_per_magnetic_atom": 0.9}]}, "structure": {"cell": {"a": 10.942, "c": 5.546}, "sites": [["Li", "2c", 0, 0.5, 0], ["Li", "8i", 0.114, 0.2929, 0.1455], ["Ce", "2d", 0, 0.5, 0.5], ["Ce", "8i", 0.1183, 0.8796, 0.2686], ["Si", "8i", 0.1104, 0.7323, 0.7625], ["N", "4g", 0.2133, 0.7133, 0], ["N", "4h", 0.1718, 0.6718, 0.5], ["N", "8i", 0.0316, 0.333, 0.8013], ["N", "8i", 0.1054, 0.8926, 0.7339]], "relaxed_in": "r²SCAN", "starting_structure": "a calculated one from the Materials Project"}, "ground_state": {"method": "r²SCAN", "program": "dft", "energy_above_hull_meV_per_atom": 11}, "notes_on_the_results": {"notes": ["By their coarse meshes of k-points, the list's energies can be several meV off.", "The lowest orders that were compared lie within 1 meV per magnetic atom of each other, so in this method the crystal would order only below about 10 K, if at all, unless other pairs of spins couple more strongly.", "The magnetic order is undecided, since the lowest states are too close to rank with confidence. One of them has a net moment of 4.0 μB per formula unit, and the values are for another. The pairs that N bridges at over 140° are Ce–N–Ce at 5.02 Å (155°) and 5.55 Å (172°).", "This is the lowest state found from 80 collinear starts. The list's distances and energies, per Ce, are from rougher runs with fewer k-points, on the structure relaxed from parallel spins. With the full k-points, and relaxed only where that promised a gain, the best other state (spins opposed in 1/4 of the pairs at 3.66 Å, 1/4 at 3.69 Å, 1/4 at 3.96 Å, 1/4 at 5.02 Å and none at 5.55 Å) lies 0.4 meV per Ce higher. In the rougher runs, an opposed order at +0.7 meV per Ce has a gap in r²SCAN that is 0.11 eV wider than parallel spins'. The list leaves out further states, from +0.9 up."]}}